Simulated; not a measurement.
{"formula": "Ca6MgNi2", "space_group": "Immm", "property": "relaxed structure and formation energy", "method": {"name": "r²SCAN", "program": "dft", "known_error": "On alloys and other crystals with few anions or none in our tests, it missed measured formation enthalpies by 0.05 eV per atom and volumes by 1.5% on average. Its competing phases and elements may have used any of our builds. Put on one zero, their energies agreed within 0.13 meV per atom in nine of ten, but about one magnetic run in fifty ended in another state."}, "notes": ["A learned potential took the relaxation's first steps, and DFT finished it. No distortion of lower symmetry was looked for, except any that an order of spins or orbitals brings, so the crystal may be unstable against one.", "The hull is built from a list of measured and predicted phases of these elements, in the same method. Most of those were relaxed by a learned potential and then loosely by DFT, which in a few left the potential's cell as it was.", "In our tests the cohesive energies of 22 transition metals missed by 0.4 eV per atom on average, and a compound carries its elements' errors in proportion.", "The states at the Fermi level are averaged over about 0.1 eV.", "A label such as Ca1 counts that element's sites, in the structure's order.", "The formation energy is relative to fcc Ca, hcp Mg and ferromagnetic fcc Ni.", "Our list of phases has no other structure of this formula, so none was compared."], "structure": {"cell": {"a": 9.892, "b": 10.135, "c": 10.694}, "sites": [["Ca", "8l", 0, 0.2135, 0.2276], ["Ca", "8m", 0.3081, 0, 0.3212], ["Ca", "8n", 0.2966, 0.1823, 0], ["Mg", "2a", 0, 0, 0], ["Mg", "2c", 0.5, 0.5, 0], ["Ni", "4g", 0, 0.3849, 0], ["Ni", "4j", 0.5, 0, 0.1076]], "relaxed_in": "r²SCAN", "before_relaxation": {"source": "a calculated one from the Alexandria database", "space_group": "Immm", "cell": {"a": 9.86, "b": 10.064, "c": 10.752}, "sites": [["Ca", "8l", 0, 0.212, 0.23], ["Ca", "8m", 0.3079, 0, 0.3218], ["Ca", "8n", 0.2943, 0.1832, 0], ["Mg", "2a", 0, 0, 0], ["Mg", "2c", 0.5, 0.5, 0], ["Ni", "4g", 0, 0.3793, 0], ["Ni", "4j", 0.5, 0, 0.11]]}}, "values": {"formation_energy_eV_per_atom": -0.033, "energy_above_hull_meV_per_atom": 45, "cohesive_energy_eV_per_atom": 2.65, "band_gap_eV": 0.0, "states_at_fermi_level_per_eV_per_atom": 0.74, "unenhanced_sommerfeld_coefficient_mJ_per_K2_per_mol_of_atoms": 1.74, "density_g_per_cm3": 2.37, "volume_Å3_per_atom": 29.78, "magnetic_order": "none", "dimensions_of_bonding": 3, "is_polar": false, "nearest_neighbours_Å": {"Ni–Ni": 2.3, "Ca–Ni": 2.94, "Ca–Mg": 3.26}, "neighbours": {"Ca1": "2 Ni at 2.99 and 3.40 Å, 2 Mg at 3.26 and 3.63 Å and 8 Ca at 3.51 to 3.87 Å", "Ca2": "3 Ni (2 at 2.94 and 1 at 2.97 Å), 10 Ca at 3.51 to 3.90 Å and 1 Mg at 3.60 Å", "Ca3": "3 Ni (2 at 2.96 and 1 at 3.58 Å, the nearest two 46° apart), 2 Mg at 3.47 and 3.80 Å and 9 Ca at 3.69 to 3.90 Å", "Mg1": "8 Ca (4 at 3.26 and 4 at 3.47 Å)", "Mg2": "12 Ca (4 at 3.60, 4 at 3.63 and 4 at 3.80 Å) [icosahedron]", "Ni1 and Ni2": "1 Ni at 2.30 to 2.33 Å and 8 Ca (6 at 2.94 to 2.99 and 2 at 3.40 to 3.58 Å)"}, "shortest_distances_of_other_pairs_Å": {"Mg–Ni": 3.9}, "lowest_mixture_of_other_formulas": [{"formula": "Ca3Ni2", "space_group": "C2/m", "share_of_atoms": 0.556, "formation_energy_eV_per_atom": -0.102, "structure_is_from": "our own calculations"}, {"formula": "Ca", "share_of_atoms": 0.278}, {"formula": "CaMg2", "space_group": "P6_3/mmc", "share_of_atoms": 0.167, "formation_energy_eV_per_atom": -0.131, "structure_is_from": "the Materials Project"}], "energy_above_that_mixture_meV_per_atom": 45}, "notes_on_the_results": {"notes": ["The relaxed crystal is itself among the listed phases, one from Alexandria.", "No lower state came from starting with parallel or opposed spins. The first, coarse run had moments, which died in the relaxation."]}, "run_times": {"relaxation_and_ground_state": ["The learned potential PET-OMat, first guess at the structure, which DFT may not use (18 atoms): 8 s on 4 vCPUs (AMD EPYC).", "r²SCAN single point, 3 runs (18 atoms): from 24 s (72 k-points, light settings) to 83 s (3×3×3 k-mesh, spin-polarised) on 4 vCPUs (Intel Xeon), summing to 2.3 min.", "r²SCAN single point, 9 runs: from 24 s (18 atoms, 72 k-points, spin-polarised, light settings) to 77 s (36 atoms, 32 k-points, spin-polarised, light settings) on 16 vCPUs (Intel Xeon), summing to 6.3 min.", "r²SCAN relaxation, 2 runs (18 atoms, 72 k-points, spin-polarised, 5 steps): 63 to 99 s each on 16 vCPUs (Intel Xeon).", "r²SCAN single point with band energies (18 atoms, 96 k-points, bands at 90 k-points): 34 s on 16 vCPUs (Intel Xeon).", "Together these used 2.7 vCPU-hours."]}}